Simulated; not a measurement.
{"formula": "Li(H2SeO3)(HSeO3)", "space_group": "Pc", "property": "spontaneous polarisation and its reversal", "method": {"name": "r²SCAN, by the Berry phase along a path from a relaxed non-polar structure, at 0 K", "program": "The DFT code, with our own scripts for that structure, the path, the branch and the barrier", "known_error": "In our only test against measurement of a route that moves protons, the tilting of thiourea's molecules, the polarisation was 1.9 times the measured one, and in ice a route that passes them between molecules gave one opposite to the molecules' own dipoles."}, "notes": ["The polarisation is the change from the reference, a non-polar structure halfway to the reversed crystal, on the one branch that the Berry phase follows over 6 points of a path from there to the crystal, which are interpolated and not relaxed. It is the charge that this route carries, and one that moves other atoms, or turns whole molecules, can give another size or the opposite sign.", "Protons move on this route. One that turns whole molecules or groups right over isn't tried, and may be far easier, with a polarisation of another size or the opposite sign.", "The components add as vectors along the cell's oblique axes, and so aren't projections.", "The reference was relaxed with its symmetry held, and is given with its own axes, origin and order of sites.", "The ideal field comes from the path's steepest slope of the energy against the polarisation, with the whole crystal turning over at once. Real crystals switch at far lower fields, by moving the walls between domains, if they don't break down first.", "References were sought only in the crystal's primitive cell. An antipolar order that needs a larger cell wasn't tried, and could lie far lower, even below the crystal.", "The remaining notes are on the crystal's structure and ground state.", "The gap in r²SCAN is typically 20 to 30% too narrow, by our tests."], "caution": "Some of these results are doubtful; see the notes after them.", "structure": {"cell": {"a": 5.46, "b": 7.935, "c": 7.137, "beta": 122.91}, "sites": [["Li", "2a", 0, 0.2395, 0], ["H", "2a", 0.0072, 0.392, 0.6063], ["H", "2a", 0.4996, 0.2269, 0.5605], ["H", "2a", 0.9039, 0.1485, 0.3317], ["Se", "2a", 0.33, 0.1008, 0.7752], ["Se", "2a", 0.6149, 0.3935, 0.2282], ["O", "2a", 0.0764, 0.0247, 0.5226], ["O", "2a", 0.171, 0.2724, 0.8038], ["O", "2a", 0.4164, 0.2904, 0.3009], ["O", "2a", 0.5792, 0.2045, 0.7204], ["O", "2a", 0.8094, 0.2291, 0.1973], ["O", "2a", 0.9015, 0.4801, 0.4811]], "relaxed_in": "r²SCAN", "starting_structure": "a measured one, of the deuterated compound, from the Crystallography Open Database"}, "values": {"spontaneous_polarisation_μC_per_cm2": 20.0, "switching_barrier_upper_bound_meV_per_atom": 21.1, "polar_well_depth_upper_bound_meV_per_atom": 6.3, "ideal_switching_field_upper_bound_MV_per_cm": 61.1, "its_components_along_the_axes_μC_per_cm2": {"a": -22.5, "c": -5.8}, "quanta_between_branches_μC_per_cm2": {"a": 33.7, "c": 44.0}, "shifts_along_the_polarisation_Å": {"Li": -0.05, "H1": 0.21, "H2": 0.09, "H3": 0.01, "Se1": 0.16, "Se2": 0.04, "O1": 0.05, "O2": 0.08, "O3": -0.07, "O4": 0.05, "O5": -0.07, "O6": -0.03}, "reference_band_gap_eV": 4.98, "reference_energy_above_the_crystal_meV_per_atom": 6.3, "reference_structure": {"space_group": "P2_1/c", "cell": {"a": 5.368, "b": 7.783, "c": 6.996, "beta": 119.88}, "sites": [["Li", "2a", 0, 0, 0], ["H", "2d", 0.5, 0, 0.5], ["H", "4e", 0.088, 0.1004, 0.6776], ["Se", "4e", 0.3623, 0.6532, 0.2581], ["O", "4e", 0.0944, 0.7258, 0.0193], ["O", "4e", 0.1995, 0.0261, 0.8133], ["O", "4e", 0.4168, 0.0443, 0.3118]]}}, "measured": ["Measured: spontaneous polarisation 15 μC/cm² (293 K).", "Measured: spontaneous polarisation 15 μC/cm² (saturation value, along polar axis)."], "ground_state": {"method": "r²SCAN", "program": "dft", "energy_above_hull_meV_per_atom": 0, "magnetic_order": "none"}, "notes_on_the_results": {"notes": ["The shifts of the crystal's sites run from the reference to the crystal, and are measured from the mean of the O atoms. The largest shift in any direction is 0.57 Å, of H.", "The path has a hump, 44% of the way from the crystal to the reference. It may be far smaller or absent on a better path, and another route could be easier. Without the hump, the barrier would be the reference's own height.", "The path has a gap at every point that was calculated.", "The search went on to far references, which take a large shear, or a shift of over 1.2 Å for some atom or 0.56 Å as a root mean square, but any that DFT was given couldn't be relaxed, or changed too far as it relaxed."]}, "run_times": {"this_property": ["r²SCAN relaxation, 4 runs (24 atoms): from 17 s (40 k-points, 13 steps) to 66 s (288 k-points, 7 steps) on 16 vCPUs, summing to 2.3 min.", "r²SCAN single point (24 atoms, 144 k-points): 19 s on 16 vCPUs (AMD EPYC).", "r²SCAN single point with band energies, 3 runs (24 atoms, 40 k-points): from 7 s (bands at 38 k-points) to 17 s (bands at 109 k-points) on 16 vCPUs, summing to 35 s.", "r²SCAN single point with Berry-phase polarisation, 6 runs (24 atoms, 80 k-points): 20 to 33 s each on 4 vCPUs (AMD EPYC), summing to 2.9 min.", "Together these used 63 vCPU-minutes."]}}